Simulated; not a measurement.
{"formula": "La2RhPtZn4", "space_group": "Amm2", "property": "electric field gradients and quadrupole couplings", "method": {"name": "r²SCAN", "program": "dft", "known_error": "These runs use's own PAW data, which differ from the ground state's."}, "notes": ["The gradients are for atoms at rest. Vzz is the tensor's principal value of largest size. A coupling is the size of eQVzz/h, for the isotope's tabulated quadrupole moment Q (Stone, IAEA, INDC(NDS)-0833, 2021). A site's number counts its element's sites in the structure's order.", "Spin–orbit coupling is left out, which can move the gradients at and beside Pt. In our tests it moved some heavy elements' by next to nothing, and Bi's in Bi₂Se₃ by over half.", "We haven't compared a gradient at Pt with measurement, so the known error doesn't cover it."], "values": {"sites": {"La1": {"Vzz_1e21_V_per_m2": 5.0, "asymmetry": 0.7, "isotope": "139La", "quadrupole_coupling_size_MHz": 24.9, "highest_NQR_line_MHz": 5.06}, "La2": {"Vzz_1e21_V_per_m2": 6.27, "asymmetry": 0.49, "isotope": "139La", "quadrupole_coupling_size_MHz": 31.2, "highest_NQR_line_MHz": 6.53}, "Rh": {"Vzz_1e21_V_per_m2": 15.5, "asymmetry": 0.6}, "Pt": {"Vzz_1e21_V_per_m2": 38.4, "asymmetry": 0.47, "Vzz_axis": "along c (towards a neighbouring La)"}, "Zn1": {"Vzz_1e21_V_per_m2": 2.64, "asymmetry": 0.14, "isotope": "67Zn", "quadrupole_coupling_size_MHz": 7.78, "highest_NQR_line_MHz": 2.32}, "Zn2": {"Vzz_1e21_V_per_m2": -2.63, "asymmetry": 0.57, "isotope": "67Zn", "quadrupole_coupling_size_MHz": 7.74, "highest_NQR_line_MHz": 2.2}}}, "structure": {"cell": {"a": 7.704, "b": 4.136, "c": 10.007}, "sites": [["La", "2a", 0, 0, 0], ["La", "2b", 0.5, 0, 0.1268], ["Rh", "2a", 0, 0, 0.2677], ["Pt", "2b", 0.5, 0, 0.8456], ["Zn", "4c", 0.1962, 0, 0.7156], ["Zn", "4c", 0.2958, 0, 0.4042]], "relaxed_in": "r²SCAN", "starting_structure": "a calculated one from the Open Quantum Materials Database"}, "ground_state": {"method": "r²SCAN", "program": "dft", "energy_above_hull_meV_per_atom": 27, "magnetic_order": "none"}, "notes_on_the_results": {"notes": ["By Löwdin's projections in the DFT code, Pt's d orbitals hold 9.18 electrons, and dxy + dx²−y² − (dxz + dyz)/2 − dz² is +0.08, with z along the axis of Vzz. These counts move charge from anions to cations, so they compare only between sites with like neighbours, and to about 0.03 electron. A positive imbalance makes Vzz more positive, but uneven p orbitals, which aren't counted, often outweigh it.", "The gradient at Pt is what is left of large parts that cancel.", "At La1, La2, Rh, Zn1 and Zn2, a coarser mesh of k-points may change the gradient by up to a quarter, or by 0.04 × 10²¹ V/m² where it is small."]}, "run_times": {"this_property": ["r²SCAN single point with electric field gradients (8 atoms, 2,520 k-points): 3.3 min on 4 vCPUs (Intel Xeon).", "r²SCAN single point with electric field gradients on a coarser k-mesh as a check (8 atoms, 1,344 k-points): 2.1 min on 4 vCPUs (Intel Xeon).", "r²SCAN single point (8 atoms, 600 k-points): 68 s on 4 vCPUs (AMD EPYC).", "Together these used 26 vCPU-minutes."]}}